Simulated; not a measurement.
{"formula": "Ca12Zn6Al", "space_group": "Im-3", "property": "orbital make-up of the electronic states", "method": {"name": "r²SCAN, with Löwdin's projections of the states", "program": "our DFT code", "known_error": "In our tests on 61 crystals, our DFT code and VASP agreed within 0.05 eV on a centre and 1 point on a share nine times in ten, but another choice of orbitals often changes a share by 10 to 60% of itself, and typically moves a centre by 0.1 eV, or by 0.3 for an early metal's d and 0.7 for a metal's p."}, "notes": ["Our DFT code projects the states on free atoms' orbitals, made orthogonal by Löwdin's method, and our own script averages over energy, so counts and shares are approximate.", "A shell's centre is the mean energy of the middle 80% of its filled states, over all its element's atoms, and its marks are the means around their 10% and 90% points. Its count includes its share of the bonds, so a formally empty shell has one too.", "In our tests against measurement (in arXiv:1505.05245 and arXiv:2007.11150), r²SCAN put the d states of Zn and Cd 1.6 to 3.2 eV too high.", "Energies are from the Fermi level, and states are counted down to −17 eV. A shell may have gaps between its marks, so its centre is a mean and needn't be a level. Weight in a distant band can pull a mark far out, and the centre too.", "Densities of states are of both spins, and are converged to about 5%, except beside narrow peaks and in dips. Those at the Fermi level are averaged over about 0.1 eV, so beside a steep edge they take in its tail.", "The rest of the states lies in shells that aren't named, such as most elements' outer s, or in no orbital, as between the atoms. Most metals' empty p shells aren't projected on, so their neighbours' counts and shares take in part of that weight.", "The empty d shell of Ca is projected on for the shares, and not for the counts.", "The d shell of Ca is wide enough to take in part of the neighbours' states, so its weight at the Fermi level can be too high."], "values": {"filled_shells": {"Zn 3d": {"electrons_per_atom": 10.0, "centre_eV": -7.32, "lower_mark_eV": -7.6, "upper_mark_eV": -7.1}, "Al 3p": {"electrons_per_atom": 3.9, "centre_eV": -0.9, "lower_mark_eV": -2.2, "upper_mark_eV": -0.2}}, "states_at_the_fermi_level_per_eV_per_atom": 0.47, "mean_states_per_eV_per_atom_in_ranges_from_the_fermi_level": {"−1.5 to 0 eV": 0.63, "−0.3 to 0 eV": 0.85, "0 to 0.3 eV": 0.66, "0 to 1.5 eV": 0.86}, "shares_at_the_fermi_level_percent": {"Ca 3d": 56, "Al 3p": 8, "the rest": 36}, "states_at_the_fermi_level_per_eV_per_atom_of_its_element": {"Ca 3d": 0.41, "Zn 3d": 0.004, "Al 3p": 0.69}}, "structure": {"cell": {"a": 10.439}, "sites": [["Ca", "24g", 0, 0.1835, 0.2898], ["Zn", "12e", 0.1211, 0, 0.5], ["Al", "2a", 0, 0, 0]], "relaxed_in": "r²SCAN", "starting_structure": "a calculated one from the Alexandria database"}, "ground_state": {"method": "r²SCAN", "program": "our DFT code", "energy_above_hull_meV_per_atom": 24, "magnetic_order": "none"}, "notes_on_the_results": {"notes": ["Within 1.5 eV of the Fermi level the density of states, per eV and atom and averaged over about 0.1 eV, is highest (1.47) at +1.40 eV. Within 1.5 eV of the Fermi level it is lowest (0.33) at the lower end of that range."]}, "run_times": {"this_property": ["Our DFT code, r²SCAN single point with density of states, 2 runs (19 atoms, 5×5×5 k-mesh, 9×9×9 k-mesh for the density of states): 27 to 35 s each on 16 vCPUs (AMD EPYC).", "Of these, the runs added for the analysis of the shells (methods run: r²SCAN) used 7.2 vCPU-minutes.", "Of these, the runs added for the analysis of the Fermi level (methods run: r²SCAN) used 9.3 vCPU-minutes.", "A calculation may also rest on runs that weren't added for it."]}}